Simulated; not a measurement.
{"formula": "NaCu2HfCl8", "space_group": "P-1", "property": "effective masses", "method": {"name": "r²SCAN+rVV10 without spin–orbit coupling or phonons, as the bare bands' conductivity masses, averaged over each edge's carriers at 300 K", "program": "The DFT code and BoltzTraP2 26.3.1"}, "notes": ["A carrier's mass is the harmonic mean over directions.", "The distance to the next band is the least at one k-point, among the states within 0.1 eV of the edge.", "The moments are held in their order, which a real crystal may have lost at 300 K. Another order, even of nearly the same energy, can halve or double a heavy mass.", "Values are capped at 50 mₑ. A heavier mass is only rough, and the interpolation's noise can make it far too light.", "The remaining notes are on the crystal's structure and ground state.", "r²SCAN binds monovalent Cu in halides too weakly against divalent Cu and the metal, by 0.3 to 0.5 eV for each Cu atom in our tests against measurement. So it makes the real CuCl, CuBr and CuI unstable, and halides with less Cu too stable.", "Without a U, the gap in r²SCAN+rVV10 of a compound with moments on an open d shell can be several times too narrow.", "r²SCAN+rVV10 can choose the wrong magnetic order, or give one to a crystal that really has none."], "caution": "Some of these results are doubtful; see the notes after them.", "structure": {"cell": {"a": 6.306, "b": 6.819, "c": 7.619, "alpha": 80.19, "beta": 90.29, "gamma": 64.3}, "sites": [["Na", "1a", 0, 0, 0], ["Cu", "2i", 0.0116, 0.4257, 0.1952], ["Hf", "1b", 0, 0, 0.5], ["Cl", "2i", 0.2155, 0.2352, 0.4588], ["Cl", "2i", 0.2348, 0.2617, 0.9758], ["Cl", "2i", 0.2601, 0.7605, 0.3126], ["Cl", "2i", 0.2714, 0.7601, 0.7632]], "relaxed_in": "r²SCAN+rVV10", "starting_structure": "a calculated one from the Alexandria database"}, "values": {"electron_mass_mₑ": 16, "electron_masses_by_direction_mₑ": {"at 3° from c": 7.0, "at 10° from the normal to the ac plane": 32, "at 9° from a": "over 50"}, "electron_mass_within_layers_mₑ": 12, "electron_density_of_states_mass_mₑ": 11, "effective_density_of_conduction_states_at_300_K_per_cm3": 8.9e+20, "distance_to_the_next_conduction_band_of_its_spin_eV": 2.35, "hole_mass_mₑ": 3.3, "hole_masses_by_direction_mₑ": {"at 3° from c": 1.1, "at 13° from b": 24, "normal to the bc plane": "over 50"}, "hole_mass_within_layers_mₑ": 2.2, "hole_density_of_states_mass_mₑ": 6.8, "effective_density_of_valence_states_at_300_K_per_cm3": 4.5e+20, "distance_to_the_next_valence_band_of_its_spin_eV": 0.36}, "ground_state": {"method": "r²SCAN+rVV10", "program": "dft", "energy_above_hull_meV_per_atom": 33, "magnetic_order": "antiferromagnetic"}, "notes_on_the_results": {"notes": ["Electrons: 7.04 mₑ at 3° from c, 31.6 at 10° from the normal to the ac plane and 120 at 9° from a, with a harmonic mean of 16.5. Within the layers the mass runs from 7.04 mₑ at 3° from c to 33.7 at 12° from b, with a harmonic mean of 11.7. Their density-of-states mass, with all bands and valleys, is 10.8 mₑ. At the edge's own wavevector, the next band of its spin lies 2.54 eV higher. Among the states within 0.1 eV of the edge, that vertical distance falls to about 2.35 eV.", "Holes: 1.15 mₑ at 3° from c, 23.9 at 13° from b and 1800 normal to the bc plane, with a harmonic mean of 3.28. Within the layers the mass runs from 1.15 mₑ at 3° from c to 23.9 at 13° from b, with a harmonic mean of 2.19. Their density-of-states mass, with all bands and valleys, is 6.85 mₑ. At the edge's own wavevector, the next band of its spin lies 0.49 eV lower. Among the states within 0.1 eV of the edge, that vertical distance falls to about 0.36 eV.", "The gap of these bands, 0.44 eV, is well under HSE06's, 1.02, but HSE06 can overstate the gaps of such compounds, so either may be the nearer.", "The magnetic cell is twice as large as the crystal's primitive cell. That folds the bands, so the next band can be the same one, brought from another wavevector."], "on_the_method": {"known_error": "We have no test on magnets or on bands as narrow as its electrons' and holes', whose masses depend strongly on the functional, and whose real carriers often hop as small polarons."}}, "run_times": {"this_property": ["r²SCAN+rVV10 single point with band energies, 6 runs (24 atoms, 72 k-points, spin-polarised): from 48 s (bands at 2 k-points) to 4.3 min (bands at 283 k-points) on 16 vCPUs (Intel Xeon), summing to 17 min.", "BoltzTraP2, band interpolation and Boltzmann transport (24 atoms, 6 bands, 572 irreducible k-points): 4 s on 4 vCPUs (AMD EPYC).", "Together these used 4.6 vCPU-hours."]}}